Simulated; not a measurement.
{"film": "amorphous In–Ga–Zn oxide (In:Ga:Zn = 1:1:4)", "defect": "an oxygen vacancy", "method": "Plane-wave PAW DFT in VASP 6.6.1, with the potentials In_d, Ga_d_GW, Zn, O and H, at 450 eV, in a periodic amorphous cell of about 72 metal atoms, made self-consistent at the one k-point (¼, ¼, ¼). Each run begins with a rough one in PBEsol, which in a charged cell gives a BRMIX warning, as it starts from neutral atoms. Every run is a single point at a structure that r²SCAN relaxed in our DFT code, in a cell that a learned potential had quenched. A defect's structure is a minimum from a search about one site. It needn't be the lowest there, nor its charge the stable one. The cell has one defect for about 100 O, and a uniform background cancels any charge. Its O are matched to the perfect film's by the least movement, which also names any vacant site, and a distance from the defect is from the nearest of that site and its H. r²SCAN and LAK are meta-GGAs, and HSE06 is a screened hybrid. A hyperfine coupling, as ESR or ENDOR sees it, is between the cell's one unpaired electron and a nucleus, with the atoms at rest, scalar relativity and no spin–orbit coupling. It has an isotropic (Fermi contact) part and a dipolar one, and its principal values include both. The core's polarisation is included for O, and left out for the metals. The nuclear g-factors are 5.586 for ¹H, −0.758 for ¹⁷O, 1.231 for ¹¹⁵In, 1.344 for ⁶⁹Ga and 0.350 for ⁶⁷Zn, from PySCF's table. An atom's spin is that within its own sphere, so the atoms' spins add up to less than one, and H's small sphere holds only about 37% of a neutral H atom's. The spread is the share of the atoms over which the spin lies, by the participation ratio of their spins' sizes. The pattern's standard deviation is that in field of all the ESR lines together, resolved splittings included, from the couplings of all the cell's In, Ga and H, taken as those isotopes, over all directions, at a g of 2 and in a much greater field. It isn't one line's width, and where one nucleus gives most of it, ESR may see separate lines. In, Ga and Zn count as bonded to O within 2.65, 2.35 and 2.5 Å, and to H within 2.45, 2.2 and 2.25, and H to O within 1.3.", "film's_making": "The film is modelled by 6 cubic, periodic and stoichiometric cells of 156 atoms, with no surface and no hydrogen of their own. A learned potential cooled each from a melt, at 10 K/ps from 1,900 to 700 K, at no pressure. 2 more of this film's cells were dropped for beginning to crystallise. r²SCAN relaxed the cells to zero pressure, though a cube keeps a shear stress of about 1 GPa, and aged them: it put a vacancy (neutral, and +2) or a proton at each O, or a hydride beside each metal atom, relaxed, undid that and relaxed again, and kept any form that was over 0.04 eV lower with no O–O or metal–metal bond. A wider search can still find lower ones. A sputtered or ALD film isn't made so, and its structure may differ.", "known_errors": "Such a form is almost never the stable one, and many sites have none. Of about 2,100, 99% lay over the mean of the two neighbouring charges in HSE06, and a neutral H atom by 1.7 to 3.2 eV. In eight small radicals in r²SCAN, each element's largest principal values were on average within 3% of those of PySCF with all electrons. In another, whose spin lies in a p orbital of O, r²SCAN's isotropic part there was 50% too large, and HSE06's 4%. At a Zn with spin in its d shell, the core's term that is left out can exceed the isotropic coupling. In six defects' cells in r²SCAN, four k-points moved the largest isotropic coupling by at most 3%, though in three the gap closed, so a larger cell, which wasn't tried, might not hold the electron so. LAK's and HSE06's values are at r²SCAN's structure, and would differ at their own. No second code has repeated a film.", "lab_check": "Against the largest principal values at ten nuclei, of interstitial Zn in ZnSe, H in CaF₂, muonium in MgO and the radicals ZnH, GaO and InO, HSE06's median miss was 5%, with eight within 30%, which passes our bars of 15% and three quarters. r²SCAN's was 5%, and LAK's 6%. But the only Ga and In among them, in GaO and InO, were 46 and 68% too small in HSE06, 30 and 44% in r²SCAN, and 10 and 12% in LAK. We found no measured coupling of a vacancy, or in a film.", "series": "Hyperfine couplings: oxygen vacancies in amorphous In–Ga–Zn oxide (In:Ga:Zn = 1:1:4)", "cell": {"name": "cell 5, site 97", "atoms_with_no_defect": "In12 Ga12 Zn48 O84", "side_Å": 12.55, "film's_density_g/cm³": 5.7}, "charge": "+1", "metals_about_the_vacant_site_in_the_perfect_film": "GaZn2", "atoms_within_4_Å_of_the_defect_or_described_below,_by_their_numbers_in_this_cell,_xyz_in_Å": "the vacant site: 0.00 0.00 0.00; Ga 17: 0.83 1.30 -0.85; Zn 41: -1.74 -0.38 -0.81; Zn 71: 1.55 -1.09 1.31; O 113: -2.27 0.89 0.67; O 148: -0.79 -1.82 -1.87; O 84: 2.06 0.78 1.78; O 130: 0.42 2.82 0.18; O 152: 2.65 1.00 -0.99; O 83: 2.17 -2.12 -0.16; O 74: 0.19 1.90 -2.48; Zn 48: -1.46 2.62 0.93; Zn 49: 1.23 -2.19 -1.90; Zn 56: 1.07 2.46 2.05; O 139: -3.03 -1.63 0.14; O 144: -2.63 0.86 -2.20; O 118: -2.07 -1.29 2.61; O 136: -0.67 2.28 2.81; Zn 52: -1.40 0.58 3.35; Ga 22: 3.55 0.98 0.62; O 127: 1.67 -1.68 3.09; Zn 58: -1.68 2.57 -2.53; In 5: 0.83 4.68 -0.83; In 8: -1.22 -3.96 -1.38", "electrons": "one more than O²⁻, OH⁻, H⁻ and H₂ need", "spin's_spread": {"r²SCAN": 0.045, "LAK": 0.044, "HSE06": 0.037}, "atom_with_the_most_spin_in_its_sphere": {"r²SCAN": "Ga 17", "LAK": "Ga 17", "HSE06": "Ga 17"}, "nuclei,_which_are_any_H_and_the_atoms_with_the_most_spin_or_contact_density": [{"nucleus": "⁶⁹Ga of atom 17", "neighbours": "O at 1.85, 1.85 and 1.87 Å; nearest metal Zn at 3.07 Å", "from_the_defect_Å": 1.76, "in_the_perfect_film": "O at 1.83, 1.84, 1.84 and 1.87 Å; nearest metal Zn at 3.07 Å", "moved_from_there_Å": 0.11, "spin_in_s,_p_and_d": {"r²SCAN": "0.101 0.106 0.005", "LAK": "0.106 0.106 0.004", "HSE06": "0.107 0.110 0.008"}, "isotropic_coupling_MHz": {"r²SCAN": 1952, "LAK": 2070, "HSE06": 2033}, "principal_values_MHz": {"r²SCAN": [1883, 1885, 2088], "LAK": [1996, 1998, 2216], "HSE06": [1960, 1962, 2176]}}, {"nucleus": "¹⁷O of atom 74", "neighbours_(and_how_many_O_each_metal_has)": "Ga at 1.85 Å (3 O), Ga at 1.85 Å (4 O), Zn at 1.99 Å (4 O)", "from_the_defect_Å": 3.13, "in_the_perfect_film": "Ga at 1.84 Å (4 O), Ga at 1.84 Å (4 O), Zn at 2.00 Å (4 O)", "moved_from_there_Å": 0.11, "spin_in_s,_p_and_d": {"r²SCAN": "0.005 0.050 0.000", "LAK": "0.005 0.053 0.000", "HSE06": "0.005 0.050 0.000"}, "isotropic_coupling_MHz": {"r²SCAN": -42.5, "LAK": -45.2, "HSE06": -43.9}, "principal_values_MHz": {"r²SCAN": [-32.1, -32.3, -63.1], "LAK": [-34.8, -35.2, -65.6], "HSE06": [-33.3, -33.6, -64.8]}}, {"nucleus": "¹⁷O of atom 152", "neighbours_(and_how_many_O_each_metal_has)": "Ga at 1.85 Å (4 O), Ga at 1.85 Å (3 O), Zn at 1.98 Å (5 O)", "from_the_defect_Å": 3.0, "in_the_perfect_film": "Ga at 1.84 Å (4 O), Ga at 1.85 Å (4 O), Zn at 1.96 Å (4 O)", "moved_from_there_Å": 0.1, "spin_in_s,_p_and_d": {"r²SCAN": "0.005 0.044 0.000", "LAK": "0.005 0.047 0.000", "HSE06": "0.006 0.044 0.000"}, "isotropic_coupling_MHz": {"r²SCAN": -46.6, "LAK": -48.4, "HSE06": -47.9}, "principal_values_MHz": {"r²SCAN": [-37.4, -37.6, -64.9], "LAK": [-39.1, -39.2, -66.7], "HSE06": [-38.5, -38.9, -66.5]}}, {"nucleus": "⁶⁷Zn of atom 41", "neighbours": "O at 2.02, 2.03, 2.03 and 2.07 Å; nearest metal Zn at 2.88 Å", "from_the_defect_Å": 1.96, "in_the_perfect_film": "O at 1.94, 2.00, 2.00 and 2.02 Å; nearest metal Zn at 3.11 Å", "moved_from_there_Å": 0.28, "spin_in_s,_p_and_d": {"r²SCAN": "0.005 0.009 0.014", "LAK": "0.003 0.008 0.015", "HSE06": "0.006 0.010 0.011"}, "isotropic_coupling_MHz": {"r²SCAN": 19.7, "LAK": 12.6, "HSE06": 25.4}, "principal_values_MHz": {"r²SCAN": [14.8, 18.7, 25.6], "LAK": [7.4, 11.3, 18.9], "HSE06": [20.8, 24.0, 31.4]}}, {"nucleus": "¹¹⁵In of atom 5", "neighbours": "O at 2.09, 2.10, 2.11, 2.16 and 2.22 Å; nearest metal Zn at 2.98 Å", "from_the_defect_Å": 4.83, "in_the_perfect_film": "O at 2.08, 2.09, 2.12, 2.14 and 2.22 Å; nearest metal Zn at 2.96 Å", "moved_from_there_Å": 0.09, "spin_in_s,_p_and_d": {"r²SCAN": "0.004 0.002 0.001", "LAK": "0.003 0.002 0.001", "HSE06": "0.004 0.002 0.001"}, "isotropic_coupling_MHz": {"r²SCAN": 110, "LAK": 90, "HSE06": 98}, "principal_values_MHz": {"r²SCAN": [107, 107, 115], "LAK": [87, 88, 96], "HSE06": [95, 96, 104]}}, {"nucleus": "¹¹⁵In of atom 8", "neighbours": "O at 2.05, 2.06, 2.19, 2.24 and 2.30 Å; nearest metal Zn at 3.06 Å", "from_the_defect_Å": 4.37, "in_the_perfect_film": "O at 2.06, 2.06, 2.18, 2.19 and 2.31 Å; nearest metal Zn at 3.06 Å", "moved_from_there_Å": 0.11, "spin_in_s,_p_and_d": {"r²SCAN": "0.002 0.002 0.000", "LAK": "0.002 0.002 0.000", "HSE06": "0.002 0.002 0.000"}, "isotropic_coupling_MHz": {"r²SCAN": 55.5, "LAK": 44.1, "HSE06": 47.4}, "principal_values_MHz": {"r²SCAN": [53.4, 53.6, 59.4], "LAK": [41.9, 42.1, 48.2], "HSE06": [45.4, 45.6, 51.4]}}], "ESR_pattern's_standard_deviation_mT": {"whole": {"r²SCAN": 79.4, "LAK": 83.6, "HSE06": 82.3}, "without_the_nucleus_that_adds_most": {"r²SCAN": 14.3, "LAK": 11.5, "HSE06": 12.7}}, "run_times": ["r²SCAN single point with spin, and hyperfine couplings, in VASP (155 atoms): 1,324 s on 16 vCPUs (AMD EPYC).", "LAK single point with spin, and hyperfine couplings, in VASP (155 atoms): 1,828 s on 16 vCPUs (AMD EPYC).", "HSE06 single point with spin, and hyperfine couplings, in VASP (155 atoms): 3,722 s on 32 vCPUs (Intel Xeon)."]}